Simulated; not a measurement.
{"formula": "TiH2Te2", "space_group": "C2/m", "property": "electric field gradients and quadrupole couplings", "method": {"name": "r²SCAN+rVV10", "program": "dft", "known_error": "In our tests on 74 crystals, 83 quadrupole couplings of various elements lay typically 10% from the measured ones, and within 25% four times in five, though small ones can be far off."}, "notes": ["The gradients are for atoms at rest. Vzz is the tensor's principal value of largest size. A coupling is the size of eQVzz/h, for the isotope's tabulated quadrupole moment Q (Stone, IAEA, INDC(NDS)-0833, 2021).", "Spin–orbit coupling is left out, which can move the gradients at and beside Te. In our tests it moved some heavy elements' by next to nothing, and Bi's in Bi₂Se₃ by over half.", "Our tests had no ²H."], "caution": "Some of these results are doubtful; see the notes after them.", "values": {"sites": {"Ti": {"Vzz_1e21_V_per_m2": -3.01, "asymmetry": 0.0, "Vzz_axis": "at 51° to its shortest bond (to Te)", "isotope": "49Ti", "quadrupole_coupling_size_MHz": 18.0, "highest_NQR_line_MHz": 3.86}, "H": {"Vzz_1e21_V_per_m2": 3.22, "asymmetry": 0.0, "isotope": "2H", "quadrupole_coupling_size_MHz": 0.222, "highest_NQR_line_MHz": 0.167}, "Te": {"Vzz_1e21_V_per_m2": -15.1, "asymmetry": 0.01}}}, "structure": {"cell": {"a": 6.505, "b": 3.766, "c": 9.605, "beta": 102.05}, "sites": [["Ti", "2a", 0, 0, 0], ["H", "4i", 0.4621, 0, 0.5243], ["Te", "4i", 0.2773, 0, 0.8175]], "relaxed_in": "r²SCAN+rVV10", "starting_structure": "a calculated one from the Alexandria database"}, "ground_state": {"method": "r²SCAN+rVV10", "program": "dft", "energy_above_hull_meV_per_atom": 31, "magnetic_order": "none"}, "notes_on_the_results": {"notes": ["At H and Te, a coarser mesh of k-points may change the gradient by up to a quarter, or by 0.04 × 10²¹ V/m² where it is small."]}, "run_times": {"this_property": ["r²SCAN+rVV10 single point with electric field gradients, 2 runs (5 atoms): 9 s (1,734 k-points) and 20 s (3,872 k-points) on 16 vCPUs (Intel Xeon)."]}}